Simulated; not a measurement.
{"formula": "K2Re3C2N2Se5", "space_group": "P2_1/c", "property": "relaxed structure and formation energy", "method": {"name": "r²SCAN", "program": "our DFT code", "known_error": "On compounds other than oxides and halides in our tests, it missed measured formation enthalpies by 0.06 eV per atom and volumes by 1.6% on average. Its competing phases and elements may have used any of our builds. Put on one zero, their energies agreed within 0.13 meV per atom in nine of ten, but about one magnetic run in fifty ended in another state."}, "notes": ["A learned potential took the relaxation's first steps, and DFT finished it. No distortion of lower symmetry was looked for, except any that an order of spins or orbitals brings, so the crystal may be unstable against one.", "The values with spin–orbit coupling rest on a further run, with no atom moved. All the others leave it out. In our tests on six compounds, our DFT code and VASP differed by 0.01 eV per atom on average in the coupling's effect on the formation energy.", "The hull is built from a list of measured and predicted phases of these elements, in the same method. Most of those were relaxed by a learned potential and then loosely by DFT, which in a few left the potential's cell as it was.", "In our tests the cohesive energies of 22 transition metals missed by 0.4 eV per atom on average, and a compound carries its elements' errors in proportion.", "A label such as K1 counts that element's sites, in the structure's order.", "Our list of phases has no other structure of this formula, so none was compared.", "The gap in r²SCAN is typically 20 to 30% too narrow, by our tests."], "structure": {"cell": {"a": 9.74, "b": 13.286, "c": 12.364, "beta": 122.86}, "sites": [["K", "4e", 0.0976, 0.1668, 0.0039], ["K", "4e", 0.2771, 0.5588, 0.3348], ["Re", "4e", 0.3137, 0.5295, 1.0007], ["Re", "4e", 0.3811, 0.5157, 0.8221], ["Re", "4e", 0.4471, 0.1358, 0.481], ["C", "4e", 0.2504, 0.5405, 0.6244], ["C", "4e", 0.3939, 0.2114, 0.9626], ["N", "4e", 0.1749, 0.5563, 0.5138], ["N", "4e", 0.3678, 0.1252, 0.956], ["Se", "4e", 0.0574, 0.5788, 0.9984], ["Se", "4e", 0.1553, 0.09, 0.3106], ["Se", "4e", 0.2565, 0.6745, 0.8482], ["Se", "4e", 0.3823, 0.1159, 0.6528], ["Se", "4e", 0.4884, 0.6453, 0.191]], "relaxed_in": "r²SCAN", "before_relaxation": {"source": "a calculated one from the Materials Project", "space_group": "P2_1/c", "cell": {"a": 9.807, "b": 13.26, "c": 12.4, "beta": 123.07}, "sites": [["K", "4e", 0.0942, 0.1717, 0.0016], ["K", "4e", 0.2698, 0.5598, 0.3267], ["Re", "4e", 0.3119, 0.5297, 0.9991], ["Re", "4e", 0.381, 0.5159, 0.8199], ["Re", "4e", 0.4469, 0.1382, 0.4805], ["C", "4e", 0.2524, 0.5415, 0.6215], ["C", "4e", 0.3929, 0.2079, 0.9605], ["N", "4e", 0.1767, 0.5589, 0.5102], ["N", "4e", 0.3613, 0.1211, 0.9484], ["Se", "4e", 0.0506, 0.5795, 0.9891], ["Se", "4e", 0.1549, 0.091, 0.3079], ["Se", "4e", 0.2557, 0.6757, 0.8462], ["Se", "4e", 0.3808, 0.1171, 0.6523], ["Se", "4e", 0.487, 0.6465, 0.1912]]}}, "values": {"formation_energy_eV_per_atom": -0.565, "energy_above_hull_meV_per_atom": 4, "cohesive_energy_eV_per_atom": 4.98, "band_gap_eV": 1.47, "gap_is_direct": true, "least_direct_gap_eV": 1.47, "density_g_per_cm3": 5.36, "volume_Å3_per_atom": 24.0, "magnetic_order": "none", "formation_energy_with_spin_orbit_eV_per_atom": -0.547, "band_gap_with_spin_orbit_eV": 1.4, "least_direct_gap_with_spin_orbit_eV": 1.4, "dimensions_of_bonding": 3, "is_polar": false, "nearest_neighbours_Å": {"C–N": 1.17, "Re–C": 2.08, "Se–Se": 2.38, "Re–Se": 2.52, "K–N": 2.75}, "neighbours": {"K1": "3 N (1 at 2.94, 1 at 3.04 and 1 at 3.05 Å), 3 C (1 at 3.10, 1 at 3.25 and 1 at 3.31 Å) and 5 Se at 3.66 to 3.82 Å [1 more Se at 4.23 Å]", "K2": "3 N (1 at 2.75, 1 at 2.88 and 1 at 3.12 Å) and 5 Se at 3.51 to 3.74 Å [1 more Se at 4.05 Å]", "Re1": "5 Se at 2.52 to 2.57 Å and 4 Re at 2.63 Å", "Re2 and Re3": "1 C at 2.08 Å, 4 Se at 2.53 to 2.55 Å and 4 Re at 2.62 to 2.64 Å", "C1": "1 N at 1.17 Å, 1 Re at 2.08 Å (N–C–Re 178°) and 2 K at 3.10 and 3.31 Å", "C2": "1 N at 1.17 Å, 1 Re at 2.08 Å (N–C–Re 178°) and 1 K at 3.25 Å", "N1 and N2": "1 C at 1.17 Å and 3 K at 2.75 to 3.12 Å", "Se1": "1 Se at 2.38 Å, 1 Re at 2.57 Å (Se–Se–Re 104°) and 2 K at 3.51 and 3.70 Å", "Se2, Se3, Se4 and Se5": "3 Re at 2.52 to 2.55 Å and 2 K at 3.56 to 3.82 Å"}, "lowest_mixture_of_other_formulas": [{"formula": "K2Re3Se6", "space_group": "C2/c", "share_of_atoms": 0.629, "formation_energy_eV_per_atom": -0.804, "structure_is_from": "the Materials Project"}, {"formula": "C", "share_of_atoms": 0.143}, {"formula": "N2", "space_group": "Pa-3", "share_of_atoms": 0.129, "formation_energy_eV_per_atom": -0.016, "structure_is_from": "the Materials Project"}, {"formula": "Re3N", "space_group": "P-6m2", "share_of_atoms": 0.057, "formation_energy_eV_per_atom": -0.103, "structure_is_from": "the Materials Project"}, {"formula": "K2Se", "space_group": "Fm-3m", "share_of_atoms": 0.043, "formation_energy_eV_per_atom": -1.299, "structure_is_from": "the Materials Project"}], "energy_above_that_mixture_meV_per_atom": 4}, "measured": ["Measured: volume 23.56 Å³/atom (293 K, diffraction)."], "notes_on_the_results": {"notes": ["Its formula gives only the ratio of its atoms. Judged by their distances, some form Se2 groups.", "Through its 5 Se, Re1 shares edges with 4 Re. Through their 4 Se, Re2 and Re3 each share edges with 4 Re. That count leaves out K, C and N.", "The formation energy is relative to bcc K, hcp Re, graphite, N₂ molecules and trigonal Se.", "The relaxed crystal is itself among the listed phases, one from the Materials Project, and the Materials Project or the COD lists a sample in its space group.", "No moments survive from a start with parallel spins.", "The band gap is direct, at the zone-boundary point k = (0.5, 0, 0). Here k is in the reciprocal axes of the conventional cell."]}, "run_times": {"relaxation_and_ground_state": ["The learned potential PET-MAD, first guess at the structure, which DFT may not use (56 atoms): 17 s on 4 vCPUs (AMD EPYC).", "Our DFT code, r²SCAN single point, 3 runs (56 atoms): from 18 s (6 k-points) to 40 s (36 k-points) on 16 vCPUs (Intel Xeon), summing to 97 s.", "Our DFT code, r²SCAN relaxation (56 atoms, 8 k-points, 7 steps): 47 s on 16 vCPUs (Intel Xeon).", "Our DFT code, r²SCAN single point with band energies, 3 runs (56 atoms, 8 k-points): from 33 s (bands at 17 k-points) to 66 s (bands at 28 k-points) on 16 vCPUs (Intel Xeon), summing to 2.3 min.", "Our DFT code, r²SCAN+SOC single point with band energies (56 atoms, 6 k-points, bands at 9 k-points): 78 s on 16 vCPUs (Intel Xeon).", "Together these used 97 vCPU-minutes."]}}